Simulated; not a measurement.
{"property": "how strain changes a point defect's energies", "host": "B20 CoSi", "formula": "CoSi", "defect": "Mn on a site of Co", "symbol": "Mn_Co", "method": "Plane-wave PAW DFT, in a supercell of 128 sites with 4×4×4 k-points, Methfessel–Paxton smearing of 0.2 eV and the defect's own symmetry, at 0 K and without vibrations, dispersion or spin–orbit coupling. It started on that site and was rattled and relaxed, and no other site was searched. PBEsol relaxed the atoms to 0.005 eV/Å without strain, and to 0.01 at each strain of the series. r²SCAN and RPBE each moved the atoms again, without strain. Each method has its own lattice and elastic constants, and its cutoff's middle is 390 eV in PBEsol, 570 eV in r²SCAN and 390 eV in RPBE. Each relaxed cell was searched for lower electronic states of that symmetry. A strained one starts from the unstrained structure and magnetic order, so another form may come lower under strain. Dipoles come from the stress less the perfect supercell's, averaged over the defect's own symmetry.", "known_error": "On about 4×4×4 k-points the main method (PBEsol, or RPBE in Fe, Co and Ni) missed 63 measured volumes of solutes and vacancies in elemental metals by just over 25% of their mean size on average, with every clear sign right, which narrowly fails a mark that was set beforehand. It was worst in iron and for both vacancies that were checked, whose contractions came out about twice the measured ones. No compound was checked. The series' departures from straight lines depend on the k-mesh, and are unsure.", "definitions": "Strain and stress are positive in tension. The conventional cell's a lies along x and its b in the plane of x and y, and tensors are listed as xx, yy, zz, yz, xz and xy. The elastic dipole is minus the formation energy's slope in the strain, with the atoms' chemical potentials fixed. The relaxation volume is that energy's slope in the pressure, where 1 Å³ is 6.24 meV/GPa. It's the crystal's change of volume at a fixed number of sites. An atom's listed neighbours are only its nearest, and may leave out bonds that are over about a tenth longer. Under biaxial strain the crystal is a film on the named plane with a free face, and under uniaxial stress a bar along the named direction with free sides, both by linear elasticity.", "notes": [], "host_crystal": {"space_group": "P2_13", "a_b_c_Å": {"PBEsol": [4.385, 4.385, 4.385], "r²SCAN": [4.382, 4.382, 4.382], "RPBE": [4.458, 4.458, 4.458]}, "volume_per_atom_Å3": {"PBEsol": 10.54, "r²SCAN": 10.52, "RPBE": 11.08}, "bulk_modulus_GPa": {"PBEsol": 241, "r²SCAN": 246, "RPBE": 208}, "elastic_constants_in_PBEsol_GPa": {"C11": 406, "C12": 159, "C44": 131}}, "structure_in_PBEsol": {"point_group_within_0.04_Å": "3", "in_words": "One Mn has 7 Si at 2.27 to 2.42 Å, and lies on a site of Co, which in the perfect crystal has 7 neighbours at a mean 2.35 Å.", "nearest_atoms_Å": ["Mn 0.00 0.00 0.00", "Si -1.31 -1.31 -1.31", "Si 0.07 0.90 -2.12", "Si 0.90 -2.12 0.07", "Si -2.12 0.07 0.90", "Si 2.25 0.07 0.88", "Si 0.07 0.88 2.25", "Si 0.88 2.25 0.07"]}, "change_in_the_cell's_moment_μB": {"PBEsol": 0.0, "r²SCAN": 2.5, "RPBE": 1.8}, "guest's_moment_μB": {"PBEsol": 0.0, "r²SCAN": 0.8, "RPBE": 0.6}, "Bader_charges_and_volumes_in_PBEsol": "Mn -0.16 e and 10.5 Å³; the perfect host's Co -0.54 e and 11.1 Å³; the perfect host's Si +0.54 e and 10.0 Å³", "elastic_dipole_eV": {"PBEsol": [2.5, 2.5, 2.5, -0.4, -0.4, -0.4], "r²SCAN": [3.9, 3.9, 3.9, 0.1, 0.1, 0.1], "RPBE": [2.5, 2.5, 2.5, -0.3, -0.3, -0.3]}, "relaxation_volume_Å3": {"PBEsol": 1.6, "r²SCAN": 2.5, "RPBE": 2.0}, "slopes_of_the_formation_energy": {"meV_per_%_of_biaxial_strain": {"(0 0 1)": {"PBEsol": -30, "r²SCAN": -48, "RPBE": -31}}, "meV_per_%_of_strain_under_uniaxial_stress": {"[1 0 0]": {"PBEsol": -11, "r²SCAN": -17, "RPBE": -11}}}, "agreement_of_the_methods": "Each of the defect's volumes and slopes has 3 methods. Of the 3 that aren't close to zero, they agree on every sign, and their range is a median 38% of the largest size.", "series_in_PBEsol": {"hydrostatic_pressure": {"volume_change_%": [-1.5, 0.0, 1.5], "pressure_GPa": [3.76, 0.0, -3.48], "defect": {"change_in_formation_energy_meV": [37, 0, -37], "mean_distance_from_Mn_to_its_7_nearest_Si_Å": [2.339, 2.351, 2.362]}}, "biaxial_strain_on_(0 0 1)": {"strain_%": [-2.0, -1.0, 0.0, 1.0, 2.0], "stress_GPa": [-9.63, -4.6, 0.0, 4.21, 8.05], "volume_change_per_unit_strain": 1.22, "defect": {"change_in_formation_energy_meV": [64, 31, 0, -29, -57], "mean_distance_from_Mn_to_its_7_nearest_Si_Å": [2.332, 2.341, 2.351, 2.36, 2.37]}}, "uniaxial_stress_along_[1 0 0]": {"strain_%": [-1.0, 0.0, 1.0], "stress_GPa": [-3.31, 0.0, 3.02], "volume_change_per_unit_strain": 0.44, "defect": {"change_in_formation_energy_meV": [11, 0, -10], "mean_distance_from_Mn_to_its_7_nearest_Si_Å": [2.347, 2.351, 2.354]}}}, "run_times": ["PBEsol relaxation, in the DFT code (128 atoms): 64 s on 32 vCPUs (AMD EPYC).", "PBEsol relaxation and search for lower states of the perfect supercell, in the DFT code (128 atoms): 75 s on 32 vCPUs (AMD EPYC).", "PBEsol relaxation and search for lower states, in the DFT code (128 atoms): 364 s on 32 vCPUs (AMD EPYC).", "PBEsol relaxations and searches for lower states under strain of the perfect supercell, in the DFT code, 3 runs (128 atoms): 165 to 366 s each on 32 vCPUs (AMD EPYC).", "PBEsol relaxations and searches for lower states under strain, in the DFT code, 3 runs (128 atoms): 633 to 2,249 s each on 32 vCPUs (AMD EPYC).", "r²SCAN relaxation and search for lower states of the perfect supercell, in the DFT code (128 atoms): 139 s on 32 vCPUs (AMD EPYC).", "r²SCAN relaxation and search for lower states, in the DFT code (128 atoms): 678 s on 32 vCPUs (AMD EPYC).", "RPBE relaxation and search for lower states of the perfect supercell, in the DFT code (128 atoms): 73 s on 32 vCPUs (AMD EPYC).", "RPBE relaxation and search for lower states, in the DFT code (128 atoms): 208 s on 32 vCPUs (AMD EPYC)."]}